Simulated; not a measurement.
{"formula": "Nb4SnC2S", "space_group": "P-6m2", "property": "electric field gradients and quadrupole couplings", "method": {"name": "r²SCAN", "program": "dft", "known_error": "In our tests on 74 crystals, 83 quadrupole couplings of various elements lay typically 10% from the measured ones, and within 25% four times in five, though small ones can be far off."}, "notes": ["The gradients are for atoms at rest. Vzz is the tensor's principal value of largest size. A coupling is the size of eQVzz/h, for the isotope's tabulated quadrupole moment Q (Stone, IAEA, INDC(NDS)-0833, 2021). A site's number counts its element's sites in the structure's order.", "Spin–orbit coupling is left out, which can move the gradients at and beside Sn. In our tests it moved some heavy elements' by next to nothing, and Bi's in Bi₂Se₃ by over half."], "caution": "Some of these results are doubtful; see the notes after them.", "structure": {"cell": {"a": 3.295, "c": 12.656}, "sites": [["Nb", "2g", 0, 0, 0.3595], ["Nb", "2h", "1/3", "2/3", 0.1841], ["Sn", "1a", 0, 0, 0], ["C", "2i", "2/3", "1/3", 0.2695], ["S", "1d", "1/3", "2/3", 0.5]], "relaxed_in": "r²SCAN", "starting_structure": "a calculated one from the Open Quantum Materials Database"}, "values": {"sites": {"Nb1": {"Vzz_1e21_V_per_m2": 1.03, "asymmetry": 0.0, "Vzz_axis": "along c", "isotope": "93Nb", "quadrupole_coupling_size_MHz": 7.99, "highest_NQR_line_MHz": 1.33}, "Nb2": {"Vzz_1e21_V_per_m2": 2.15, "asymmetry": 0.0, "Vzz_axis": "along c", "isotope": "93Nb", "quadrupole_coupling_size_MHz": 16.7, "highest_NQR_line_MHz": 2.78}, "Sn": {"Vzz_1e21_V_per_m2": -27.0, "asymmetry": 0.0}, "C": {"Vzz_1e21_V_per_m2": 0.4, "asymmetry": 0.0}, "S": {"Vzz_1e21_V_per_m2": 3.05, "asymmetry": 0.0, "isotope": "33S", "quadrupole_coupling_size_MHz": 5.12, "highest_NQR_line_MHz": 2.56}}}, "ground_state": {"method": "r²SCAN", "program": "dft", "energy_above_hull_meV_per_atom": 0, "magnetic_order": "none"}, "notes_on_the_results": {"notes": ["By Löwdin's projections, Nb1's d orbitals hold 4.14 electrons, and dxy + dx²−y² − (dxz + dyz)/2 − dz² is +0.08, with z along the axis of Vzz; Nb2's d orbitals hold 4.21 electrons, and dxy + dx²−y² − (dxz + dyz)/2 − dz² is −0.07, with z along the axis of Vzz. These counts move charge from anions to cations, so they compare only between sites with like neighbours, and to about 0.03 electron. A positive imbalance makes Vzz more positive, but uneven p orbitals, which aren't counted, often outweigh it.", "At Sn, C and S, a coarser mesh of k-points may change the gradient by up to a quarter, or by 0.04 × 10²¹ V/m² where it is small."]}, "run_times": {"this_property": ["r²SCAN single point with electric field gradients (8 atoms, 4,375 k-points): 14 s on 16 vCPUs (AMD EPYC).", "r²SCAN single point with electric field gradients (8 atoms, 1,805 k-points): 24 s on 4 vCPUs (AMD EPYC).", "r²SCAN single point (8 atoms, 900 k-points): 20 s on 4 vCPUs (AMD EPYC).", "Together these used 6.7 vCPU-minutes."]}}